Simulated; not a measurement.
{"formula": "YMg9Pd2", "space_group": "I4_1/amd", "property": "Bader charges", "method": {"name": "r²SCAN, with Bader's analysis of the density", "program": "our DFT code", "known_error": "In our tests on over 100 crystals, our DFT code's and VASP's mean charges of an element differed by 0.01 e in the median, and by about 0.3 e at most, in perchlorates, where our DFT code's match a calculation with all the electrons."}, "notes": ["A Bader charge is not an oxidation state: in a salt it's usually smaller, and in an alloy it also counts how the atoms share the space.", "Our own script averages the atoms' charges, and gives any maximum of the density on a bond between two like atoms of a non-metal or metalloid to those atoms.", "Electrons between the atoms, as in an electride, count as an atom's unless the density has a maximum there."], "caution": "Some of these results are doubtful; see the notes after them.", "structure": {"origin_choice": 2, "cell": {"a": 11.642, "c": 7.468}, "sites": [["Y", "4a", 0, 0.75, 0.125], ["Mg", "4b", 0, 0.25, 0.375], ["Mg", "32i", 0.1219, 0.0534, 0.1865], ["Pd", "8d", 0, 0, 0.5]], "relaxed_in": "r²SCAN", "starting_structure": "a calculated one from the Alexandria database"}, "values": {"mean_charges_e": {"Y": 1.41, "Mg": null, "Pd": -4.6}, "mean_basin_volumes_Å3": {"Y": 23.2, "Mg": 11.3, "Pd": 55.6}, "electrons_outside_the_atoms_per_formula_unit": null}, "ground_state": {"method": "r²SCAN", "program": "our DFT code", "energy_above_hull_meV_per_atom": 67, "magnetic_order": "none"}, "notes_on_the_results": {"notes": ["The density has maxima away from the nuclei, whose 1.68 electrons per formula unit belong to no atom.", "Some are so faint that a small change of the density could remove them. Mg has +1.05 e with them and about +0.87 without, so its charge is not settled.", "The basins leave out 7% of the cell, where the density is under 0.001 electrons per bohr³ or belongs to no atom."]}, "run_times": {"this_property": ["Our DFT code, r²SCAN single point with Bader charges (24 atoms, 180 k-points): 45 s on 16 vCPUs (Intel Xeon)."]}}